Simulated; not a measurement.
{"formula": "Zr4TiRh5", "space_group": "P4/mmm", "property": "plasma frequency and Fermi velocity", "method": {"name": "r²SCAN", "program": "The DFT code and BoltzTraP2 26.3.1", "known_error": "In our tests on 28 metals, its plasma frequencies missed the measured ones by 13% in the median and were mostly too high, most of all in the magnets Fe and FeSn, at 1.7 and 2.6 times the measured."}, "notes": ["BoltzTraP2 interpolated the bands from 5400 irreducible k-points. The sums over the Fermi surface are at 300 K, without spin–orbit coupling. The plasma frequency is Drude's, unscreened. All electrons are taken to have one mean free path λ, which isn't calculated. Correlations that make electrons heavier are left out."], "values": {"plasma_frequency_eV": 4.72, "rms_fermi_velocity_1e5_m_per_s": 3.57, "resistivity_times_mean_free_path_1e-16_ohm_m2": 8.69, "lowest_plasma_frequency_eV": 4.36, "highest_plasma_frequency_eV": 4.89, "resistivity_times_mean_free_path_along_best_axis_1e-16_ohm_m2": 7.99, "resistivity_times_mean_free_path_along_worst_axis_1e-16_ohm_m2": 10.5}, "structure": {"cell": {"a": 3.135, "c": 17.311}, "sites": [["Zr", "2g", 0, 0, 0.1934], ["Zr", "2g", 0, 0, 0.3981], ["Ti", "1a", 0, 0, 0], ["Rh", "1d", 0.5, 0.5, 0.5], ["Rh", "2h", 0.5, 0.5, 0.0853], ["Rh", "2h", 0.5, 0.5, 0.2983]], "relaxed_in": "r²SCAN", "starting_structure": "a calculated one from the Alexandria database"}, "ground_state": {"method": "r²SCAN", "program": "dft", "energy_above_hull_meV_per_atom": 98, "magnetic_order": "none"}, "notes_on_the_results": {"notes": ["The plasma frequency is 4.89 eV in the ab plane and 4.36 along c, with a root mean square of 4.72. On their own k-mesh, these sums have 1.14 states per eV and atom at the Fermi level.", "The resistivity times λ is 7.99 × 10⁻¹⁶ Ω m² in the ab plane and 10.5 along c, with a harmonic mean of 8.69."]}, "run_times": {"this_property": ["r²SCAN single point with band energies (10 atoms, 324 k-points, bands at 63 k-points): 12 s on 4 vCPUs (AMD EPYC).", "r²SCAN single point with band energies, 16 runs (10 atoms, 324 k-points): from 10 s (bands at 144 k-points) to 34 s (bands at 1,012 k-points) on 16 vCPUs (Intel Xeon), summing to 6.2 min.", "BoltzTraP2, band interpolation and Boltzmann transport, 5 runs (10 atoms): from 3 s (10 bands, 63 irreducible k-points) to 29 s (11 bands, 2,024 irreducible k-points) on 4 vCPUs (AMD EPYC), summing to 47 s.", "BoltzTraP2, band interpolation and Boltzmann transport (10 atoms, 11 bands, 5,400 irreducible k-points): 2.3 min on 32 vCPUs (Intel Xeon).", "Together these used 3.0 vCPU-hours."]}}